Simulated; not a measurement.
{"material": "amorphous NbTbO₄ on GaN", "family": "amorphous insulators on GaN and silicon carbide", "design": {"channel": "GaN", "host": "Nb", "guest": "Tb", "share": 0.5, "nitrogen": 0}, "what": "one periodic stack of amorphous NbTbO₄ and GaN(0001), with two interfaces", "formula": "Ga120Nb17Tb17H18N120O77", "method": "Quenched from the melt with the learned potential PET-MAD, and partly relaxed in r²SCAN (our DFT code) with the channel's inner planes held. The barriers use this stack's line-up, HSE06 edges for the channel, and dielectric-dependent PBE0 edges for the vibrating glass. The channel is two mirrored halves, whose backs are capped with hydrogen and face each other across a gap.", "check_against_measurements": {"summary": "Barriers for holes were compared with 18 photoemission values from three groups, mostly of simple oxides on GaN. A change of insulator within one group's values was 0.63 eV off, against 1.03 eV for predicting no change, but among the metal oxides alone it was hardly better than predicting no change. Barriers for electrons failed the same check (1.6 eV off, no better than no change), and oxynitrides, the interface's own dipole and the other properties are unchecked.", "properties": {"barrier for holes": {"bar": "missed, with an error in a change of 0.63 eV, where 0.5 was allowed and predicting no change gives 1.03", "least_change_taken_as_resolved": "0.65 eV"}}, "failed": {"barrier for electrons": "an error in a change of 1.63 eV, against a bar of 0.50 and 1.60 for predicting no change"}}, "known_limit": "Against 12 measured cases on GaN and SiC, ten of this method's conduction edges were within about 0.8 eV, as often high as low. MgO's was about 3 eV too low, and that of an oxide of Al and Ti 1.5 eV too high. So a change in the barrier for electrons between insulators was no better than predicting none. Where our DFT code holds a lanthanide's 4f shell in the core, it uses pslibrary's PAW files with an added f projector. That projector was set by agreement with VASP, so a repeat in VASP isn't wholly independent.", "caveats": ["The learned potential treated Tb as Y. DFT has Tb with its 4f shell in the core, so the edges leave out any 4f levels.", "By our own rule, a cell is partly crystallised if its cations' strongest Bragg peak is over half a perfect crystal's. Glassy ones have 0.15 to 0.4 of it, and some lie between.", "The hybrid's gaps of these glasses can miss those of real films by about 2 eV either way. Silica's is 9.9 eV against a measured 8.9 (Afanas'ev and Stesmans, 2000), and MgO's barriers on GaN are 2.3 eV for holes and 0.1 for electrons, against a measured 1.2 and 2.8 (Supardan and colleagues, 2019)."], "quench_ps": 13.8, "partly_crystallised": false, "strongest_bragg_peak_of_the_cations": 0.255, "barriers_ev": {"electrons": 1.162, "holes": 1.086}, "r2scan_gap_at_one_k_point_ev": 2.428, "largest_force_left_ev_angstrom": 0.048, "structure_from_learned_potential": {"lattice_angstrom": [[9.567, 5.524, 0.0], [-9.567, 5.524, 0.0], [0.0, 0.0, 45.867]], "sites_fractional": [["Ga", 0.9982, 0.5023, 0.6113], ["Ga", 0.1606, 0.8322, 0.6088], ["Ga", 0.9969, 0.003, 0.6089], ["Ga", 0.1683, 0.3391, 0.612], ["Ga", 0.3321, 0.6721, 0.6117], ["Ga", 0.3271, 0.1655, 0.614], ["Ga", 0.5014, 0.5027, 0.6149], ["Ga", 0.6678, 0.8374, 0.613], ["Ga", 0.499, 0.0011, 0.6049], ["Ga", 0.668, 0.3386, 0.6141], ["Ga", 0.833, 0.6713, 0.6112], ["Ga", 0.8367, 0.1666, 0.6125], ["N", 0.1647, 0.6666, 0.5964], ["N", 0.3317, 0.0017, 0.5978], ["N", 0.1665, 0.1712, 0.5974], ["N", 0.3382, 0.5073, 0.5989], ["N", 0.501, 0.8354, 0.5975], ["N", 0.4978, 0.3325, 0.5998], ["N", 0.6633, 0.6691, 0.5986], ["N", 0.8288, 0.0009, 0.5963], ["N", 0.668, 0.1708, 0.5996], ["N", 0.8318, 0.5019, 0.5979], ["N", 0.9961, 0.8349, 0.5959], ["N", 0.9992, 0.336, 0.5979], ["Ga", 0.1663, 0.6658, 0.5546], ["Ga", 0.3318, 0.0009, 0.5544], ["Ga", 0.167, 0.1677, 0.5551], ["Ga", 0.3347, 0.5009, 0.5559], ["Ga", 0.5005, 0.8318, 0.5545], ["Ga", 0.4997, 0.3335, 0.5565], ["Ga", 0.6656, 0.6666, 0.5558], ["Ga", 0.8322, 0.9998, 0.5546], ["Ga", 0.6692, 0.1695, 0.5551], ["Ga", 0.8333, 0.5004, 0.5554], ["Ga", 0.9985, 0.8329, 0.5542], ["Ga", 0.0004, 0.3338, 0.5554], ["N", 0.0, 0.5, 0.5411], ["N", 0.1667, 0.8333, 0.5411], ["N", 0.0, 0.0, 0.5411], ["N", 0.1667, 0.3333, 0.5411], ["N", 0.3333, 0.6667, 0.5411], ["N", 0.3333, 0.1667, 0.5411], ["N", 0.5, 0.5, 0.5411], ["N", 0.6667, 0.8333, 0.5411], ["N", 0.5, 0.0, 0.5411], ["N", 0.6667, 0.3333, 0.5411], ["N", 0.8333, 0.6667, 0.5411], ["N", 0.8333, 0.1667, 0.5411], ["Ga", 0.0, 0.5, 0.4985], ["Ga", 0.1667, 0.8333, 0.4985], ["Ga", 0.0, 0.0, 0.4985], ["Ga", 0.1667, 0.3333, 0.4985], ["Ga", 0.3333, 0.6667, 0.4985], ["Ga", 0.3333, 0.1667, 0.4985], ["Ga", 0.5, 0.5, 0.4985], ["Ga", 0.6667, 0.8333, 0.4985], ["Ga", 0.5, 0.0, 0.4985], ["Ga", 0.6667, 0.3333, 0.4985], ["Ga", 0.8333, 0.6667, 0.4985], ["Ga", 0.8333, 0.1667, 0.4985], ["N", 0.1667, 0.6667, 0.4845], ["N", 0.3333, 1.0, 0.4845], ["N", 0.1667, 0.1667, 0.4845], ["N", 0.3333, 0.5, 0.4845], ["N", 0.5, 0.8333, 0.4845], ["N", 0.5, 0.3333, 0.4845], ["N", 0.6667, 0.6667, 0.4845], ["N", 0.8333, 1.0, 0.4845], ["N", 0.6667, 0.1667, 0.4845], ["N", 0.8333, 0.5, 0.4845], ["N", 0.0, 0.8333, 0.4845], ["N", 1.0, 0.3333, 0.4845], ["Ga", 0.1667, 0.6667, 0.4418], ["Ga", 0.3333, 1.0, 0.4418], ["Ga", 0.1667, 0.1667, 0.4418], ["Ga", 0.3333, 0.5, 0.4418], ["Ga", 0.5, 0.8333, 0.4418], ["Ga", 0.5, 0.3333, 0.4418], ["Ga", 0.6667, 0.6667, 0.4418], ["Ga", 0.8333, 1.0, 0.4418], ["Ga", 0.6667, 0.1667, 0.4418], ["Ga", 0.8333, 0.5, 0.4418], ["Ga", 0.0, 0.8333, 0.4418], ["Ga", 1.0, 0.3333, 0.4418], ["N", 0.0, 0.5, 0.4279], ["N", 0.1667, 0.8333, 0.4279], ["N", 0.0, 0.0, 0.4279], ["N", 0.1667, 0.3333, 0.4279], ["N", 0.3333, 0.6667, 0.4279], ["N", 0.3333, 0.1667, 0.4279], ["N", 0.5, 0.5, 0.4279], ["N", 0.6667, 0.8333, 0.4279], ["N", 0.5, 0.0, 0.4279], ["N", 0.6667, 0.3333, 0.4279], ["N", 0.8333, 0.6667, 0.4279], ["N", 0.8333, 0.1667, 0.4279], ["Ga", 0.0, 0.5, 0.3852], ["Ga", 0.1667, 0.8333, 0.3852], ["Ga", 0.0, 0.0, 0.3852], ["Ga", 0.1667, 0.3333, 0.3852], ["Ga", 0.3333, 0.6667, 0.3852], ["Ga", 0.3333, 0.1667, 0.3852], ["Ga", 0.5, 0.5, 0.3852], ["Ga", 0.6667, 0.8333, 0.3852], ["Ga", 0.5, 0.0, 0.3852], ["Ga", 0.6667, 0.3333, 0.3852], ["Ga", 0.8333, 0.6667, 0.3852], ["Ga", 0.8333, 0.1667, 0.3852], ["N", 0.1667, 0.6667, 0.3713], ["N", 0.3333, 1.0, 0.3713], ["N", 0.1667, 0.1667, 0.3713], ["N", 0.3333, 0.5, 0.3713], ["N", 0.5, 0.8333, 0.3713], ["N", 0.5, 0.3333, 0.3713], ["N", 0.6667, 0.6667, 0.3713], ["N", 0.8333, 1.0, 0.3713], ["N", 0.6667, 0.1667, 0.3713], ["N", 0.8333, 0.5, 0.3713], ["N", 0.0, 0.8333, 0.3713], ["N", 1.0, 0.3333, 0.3713], ["H", 0.3333, 1.0, 0.349], ["H", 0.1667, 0.1667, 0.349], ["H", 0.3333, 0.5, 0.349], ["H", 0.5, 0.8333, 0.349], ["H", 0.6667, 0.6667, 0.349], ["H", 0.6667, 0.1667, 0.349], ["H", 0.8333, 0.5, 0.349], ["H", 0.0, 0.8333, 0.349], ["H", 1.0, 0.3333, 0.349], ["Ga", 0.0002, 0.5044, 0.9988], ["Ga", 0.1655, 0.8366, 0.0006], ["Ga", 0.0008, 0.0084, 0.9965], ["Ga", 0.1666, 0.3399, 0.9981], ["Ga", 0.3344, 0.6754, 0.0006], ["Ga", 0.3336, 0.1721, 0.0009], ["Ga", 0.4977, 0.5045, 0.002], ["Ga", 0.6633, 0.8369, 0.0003], ["Ga", 0.5011, 0.0048, 0.0022], ["Ga", 0.6688, 0.3416, 0.0008], ["Ga", 0.8309, 0.6748, 0.9985], ["Ga", 0.8337, 0.1721, 0.0004], ["N", 0.1647, 0.6706, 0.0138], ["N", 0.3322, 0.0039, 0.0145], ["N", 0.1663, 0.1721, 0.0129], ["N", 0.3315, 0.5058, 0.0139], ["N", 0.5004, 0.839, 0.0153], ["N", 0.4999, 0.3366, 0.0145], ["N", 0.6652, 0.672, 0.0145], ["N", 0.8332, 0.0039, 0.0129], ["N", 0.6666, 0.1732, 0.0142], ["N", 0.8361, 0.51, 0.0136], ["N", 0.9992, 0.8403, 0.0122], ["N", 0.0009, 0.338, 0.0138], ["Ga", 0.1661, 0.6667, 0.0564], ["Ga", 0.333, 0.0003, 0.0569], ["Ga", 0.1659, 0.1672, 0.0558], ["Ga", 0.3324, 0.5003, 0.0565], ["Ga", 0.5003, 0.8336, 0.0572], ["Ga", 0.5002, 0.3333, 0.0569], ["Ga", 0.6671, 0.6676, 0.0567], ["Ga", 0.8339, 0.0006, 0.0559], ["Ga", 0.6671, 0.1678, 0.0568], ["Ga", 0.8346, 0.502, 0.0562], ["Ga", 0.9995, 0.8345, 0.0556], ["Ga", 0.0007, 0.3343, 0.0562], ["N", 0.0, 0.5, 0.0706], ["N", 0.1667, 0.8333, 0.0706], ["N", 0.0, 0.0, 0.0706], ["N", 0.1667, 0.3333, 0.0706], ["N", 0.3333, 0.6667, 0.0706], ["N", 0.3333, 0.1667, 0.0706], ["N", 0.5, 0.5, 0.0706], ["N", 0.6667, 0.8333, 0.0706], ["N", 0.5, 0.0, 0.0706], ["N", 0.6667, 0.3333, 0.0706], ["N", 0.8333, 0.6667, 0.0706], ["N", 0.8333, 0.1667, 0.0706], ["Ga", 0.0, 0.5, 0.1132], ["Ga", 0.1667, 0.8333, 0.1132], ["Ga", 0.0, 0.0, 0.1132], ["Ga", 0.1667, 0.3333, 0.1132], ["Ga", 0.3333, 0.6667, 0.1132], ["Ga", 0.3333, 0.1667, 0.1132], ["Ga", 0.5, 0.5, 0.1132], ["Ga", 0.6667, 0.8333, 0.1132], ["Ga", 0.5, 0.0, 0.1132], ["Ga", 0.6667, 0.3333, 0.1132], ["Ga", 0.8333, 0.6667, 0.1132], ["Ga", 0.8333, 0.1667, 0.1132], ["N", 0.1667, 0.6667, 0.1272], ["N", 0.3333, 1.0, 0.1272], ["N", 0.1667, 0.1667, 0.1272], ["N", 0.3333, 0.5, 0.1272], ["N", 0.5, 0.8333, 0.1272], ["N", 0.5, 0.3333, 0.1272], ["N", 0.6667, 0.6667, 0.1272], ["N", 0.8333, 1.0, 0.1272], ["N", 0.6667, 0.1667, 0.1272], ["N", 0.8333, 0.5, 0.1272], ["N", 0.0, 0.8333, 0.1272], ["N", 1.0, 0.3333, 0.1272], ["Ga", 0.1667, 0.6667, 0.1699], ["Ga", 0.3333, 1.0, 0.1699], ["Ga", 0.1667, 0.1667, 0.1699], ["Ga", 0.3333, 0.5, 0.1699], ["Ga", 0.5, 0.8333, 0.1699], ["Ga", 0.5, 0.3333, 0.1699], ["Ga", 0.6667, 0.6667, 0.1699], ["Ga", 0.8333, 1.0, 0.1699], ["Ga", 0.6667, 0.1667, 0.1699], ["Ga", 0.8333, 0.5, 0.1699], ["Ga", 0.0, 0.8333, 0.1699], ["Ga", 1.0, 0.3333, 0.1699], ["N", 0.0, 0.5, 0.1838], ["N", 0.1667, 0.8333, 0.1838], ["N", 0.0, 0.0, 0.1838], ["N", 0.1667, 0.3333, 0.1838], ["N", 0.3333, 0.6667, 0.1838], ["N", 0.3333, 0.1667, 0.1838], ["N", 0.5, 0.5, 0.1838], ["N", 0.6667, 0.8333, 0.1838], ["N", 0.5, 0.0, 0.1838], ["N", 0.6667, 0.3333, 0.1838], ["N", 0.8333, 0.6667, 0.1838], ["N", 0.8333, 0.1667, 0.1838], ["Ga", 0.0, 0.5, 0.2265], ["Ga", 0.1667, 0.8333, 0.2265], ["Ga", 0.0, 0.0, 0.2265], ["Ga", 0.1667, 0.3333, 0.2265], ["Ga", 0.3333, 0.6667, 0.2265], ["Ga", 0.3333, 0.1667, 0.2265], ["Ga", 0.5, 0.5, 0.2265], ["Ga", 0.6667, 0.8333, 0.2265], ["Ga", 0.5, 0.0, 0.2265], ["Ga", 0.6667, 0.3333, 0.2265], ["Ga", 0.8333, 0.6667, 0.2265], ["Ga", 0.8333, 0.1667, 0.2265], ["N", 0.1667, 0.6667, 0.2405], ["N", 0.3333, 1.0, 0.2405], ["N", 0.1667, 0.1667, 0.2405], ["N", 0.3333, 0.5, 0.2405], ["N", 0.5, 0.8333, 0.2405], ["N", 0.5, 0.3333, 0.2405], ["N", 0.6667, 0.6667, 0.2405], ["N", 0.8333, 1.0, 0.2405], ["N", 0.6667, 0.1667, 0.2405], ["N", 0.8333, 0.5, 0.2405], ["N", 0.0, 0.8333, 0.2405], ["N", 1.0, 0.3333, 0.2405], ["H", 0.3333, 1.0, 0.2627], ["H", 0.1667, 0.1667, 0.2627], ["H", 0.3333, 0.5, 0.2627], ["H", 0.5, 0.8333, 0.2627], ["H", 0.6667, 0.6667, 0.2627], ["H", 0.6667, 0.1667, 0.2627], ["H", 0.8333, 0.5, 0.2627], ["H", 0.0, 0.8333, 0.2627], ["H", 1.0, 0.3333, 0.2627], ["O", 0.1791, 0.3519, 0.9582], ["Tb", 0.6012, 0.0355, 0.8717], ["O", 0.8594, 0.1577, 0.6518], ["O", 0.8977, 0.9062, 0.8288], ["Tb", 0.3142, 0.3128, 0.6796], ["O", 0.6603, 0.9318, 0.9071], ["O", 0.5084, 0.4897, 0.9623], ["O", 0.1568, 0.7917, 0.7015], ["O", 0.4899, 0.1364, 0.8109], ["O", 0.4523, 0.2782, 0.7623], ["O", 0.6923, 0.2295, 0.9105], ["Tb", 0.0133, 0.3218, 0.6799], ["O", 0.5506, 0.5046, 0.7879], ["O", 0.7996, 0.6887, 0.9587], ["O", 0.2942, 0.1392, 0.6533], ["Tb", 0.074, 0.1483, 0.7412], ["O", 0.9704, 0.9799, 0.6479], ["O", 0.8182, 0.3703, 0.7748], ["O", 0.7059, 0.816, 0.7835], ["Nb", 0.3048, 0.0315, 0.8673], ["O", 0.5955, 0.6117, 0.7269], ["O", 0.7995, 0.2403, 0.8617], ["O", 0.0053, 0.3173, 0.7293], ["Nb", 0.5018, 0.8378, 0.9328], ["O", 0.8981, 0.6669, 0.7812], ["O", 0.4053, 0.9853, 0.7593], ["Nb", 0.4655, 0.1895, 0.7287], ["Nb", 0.9683, 0.5415, 0.7835], ["O", 0.0897, 0.43, 0.7863], ["O", 0.1299, 0.8136, 0.6478], ["Tb", 0.1954, 0.512, 0.7416], ["O", 0.4122, 0.9325, 0.9101], ["Nb", 0.4756, 0.5349, 0.8835], ["Tb", 0.6826, 0.3805, 0.8758], ["O", 0.6139, 0.167, 0.7217], ["Nb", 0.8337, 0.334, 0.9362], ["O", 0.4134, 0.6783, 0.9108], ["O", 0.8714, 0.8596, 0.6979], ["O", 0.3031, 0.4098, 0.9007], ["Tb", 0.4181, 0.2956, 0.8121], ["O", 0.4473, 0.6499, 0.8566], ["Tb", 0.8155, 0.7408, 0.7404], ["O", 0.8203, 0.1962, 0.961], ["Tb", 0.1956, 0.5288, 0.9303], ["O", 0.0863, 0.1559, 0.6932], ["O", 0.2572, 0.0575, 0.9071], ["Tb", 0.9936, 0.7833, 0.8243], ["O", 0.3749, 0.7681, 0.8062], ["O", 0.6969, 0.3806, 0.9606], ["O", 0.3285, 0.7287, 0.65], ["Nb", 0.809, 0.976, 0.8068], ["O", 0.0146, 0.5139, 0.6522], ["O", 0.1879, 0.3654, 0.6513], ["O", 0.5331, 0.4496, 0.8542], ["Tb", 0.2407, 0.6749, 0.8507], ["Nb", 0.6897, 0.5051, 0.6755], ["Nb", 0.1343, 0.3244, 0.8106], ["O", 0.0485, 0.6063, 0.8207], ["O", 0.9824, 0.3602, 0.9091], ["Nb", 0.8294, 0.9778, 0.6756], ["O", 0.4876, 0.9968, 0.9613], ["O", 0.9992, 0.0275, 0.9565], ["O", 0.5116, 0.3475, 0.7051], ["Tb", 0.171, 0.1964, 0.9279], ["O", 0.0235, 0.9299, 0.7474], ["O", 0.512, 0.4857, 0.6556], ["Nb", 0.3337, 0.0021, 0.9409], ["O", 0.8062, 0.0677, 0.708], ["Tb", 0.1805, 0.8705, 0.7469], ["O", 0.6933, 0.3612, 0.6547], ["Nb", 0.4675, 0.4744, 0.7497], ["O", 0.117, 0.4255, 0.8533], ["O", 0.8308, 0.5141, 0.9134], ["O", 0.2008, 0.8965, 0.7987], ["O", 0.8886, 0.1043, 0.7744], ["Nb", 0.9819, 0.6809, 0.8923], ["O", 0.797, 0.5661, 0.7088], ["O", 0.3821, 0.9174, 0.8493], ["O", 0.643, 0.8408, 0.96], ["Nb", 0.9743, 0.2631, 0.8709], ["O", 0.4975, 0.1662, 0.87], ["Nb", 0.6524, 0.5151, 0.9386], ["O", 0.2873, 0.3668, 0.7289], ["O", 0.1298, 0.834, 0.863], ["O", 0.8639, 0.6122, 0.8596], ["O", 0.1036, 0.6409, 0.7544], ["O", 0.1332, 0.6423, 0.8958], ["Tb", 0.8226, 0.8788, 0.9278], ["O", 0.544, 0.3921, 0.9088], ["O", 0.2804, 0.0715, 0.716], ["O", 0.6448, 0.6517, 0.9086], ["Tb", 0.1114, 0.9588, 0.6789], ["O", 0.6711, 0.8638, 0.6531], ["O", 0.9778, 0.1769, 0.8318], ["Tb", 0.7958, 0.1974, 0.7457], ["O", 0.3922, 0.5842, 0.7644], ["O", 0.1893, 0.2255, 0.7861], ["Nb", 0.3892, 0.9499, 0.8003], ["O", 0.666, 0.9703, 0.829], ["O", 0.1877, 0.8588, 0.9594], ["Nb", 0.1664, 0.6784, 0.671], ["O", 0.9699, 0.8204, 0.9098], ["O", 0.3348, 0.1582, 0.9597], ["O", 0.1797, 0.549, 0.6963], ["O", 0.0048, 0.4964, 0.9587], ["O", 0.2556, 0.1281, 0.8433], ["O", 0.9992, 0.1358, 0.8945], ["Tb", 0.5006, 0.6622, 0.8074], ["O", 0.805, 0.6494, 0.6509], ["O", 0.3434, 0.7019, 0.961], ["O", 0.319, 0.4351, 0.8213]]}, "structure_after_r2scan": {"lattice_angstrom": [[9.567, 5.524, 0.0], [-9.567, 5.524, 0.0], [0.0, 0.0, 45.867]], "sites_fractional": [["Ga", 0.9985, 0.4965, 0.6114], ["Ga", 0.1605, 0.8256, 0.6095], ["Ga", 0.9971, 0.9973, 0.6094], ["Ga", 0.1689, 0.3335, 0.6123], ["Ga", 0.3326, 0.6673, 0.6117], ["Ga", 0.3264, 0.1584, 0.6139], ["Ga", 0.5015, 0.4968, 0.6157], ["Ga", 0.6676, 0.8323, 0.6128], ["Ga", 0.4995, 0.9975, 0.6055], ["Ga", 0.6676, 0.3341, 0.6144], ["Ga", 0.8328, 0.6659, 0.6121], ["Ga", 0.8374, 0.1612, 0.6124], ["N", 0.165, 0.6611, 0.5964], ["N", 0.3311, 0.9954, 0.5978], ["N", 0.166, 0.1653, 0.5975], ["N", 0.3387, 0.5025, 0.5991], ["N", 0.5013, 0.8318, 0.5976], ["N", 0.4972, 0.3273, 0.5998], ["N", 0.6635, 0.6637, 0.5989], ["N", 0.8295, 0.9954, 0.5963], ["N", 0.6688, 0.1669, 0.5996], ["N", 0.8323, 0.4975, 0.5982], ["N", 0.9965, 0.8294, 0.5963], ["N", 0.0001, 0.331, 0.5979], ["Ga", 0.1662, 0.6653, 0.5547], ["Ga", 0.3317, 0.0001, 0.5546], ["Ga", 0.1668, 0.167, 0.5553], ["Ga", 0.3348, 0.5002, 0.5562], ["Ga", 0.5005, 0.8315, 0.5546], ["Ga", 0.4996, 0.333, 0.5567], ["Ga", 0.6657, 0.6658, 0.5561], ["Ga", 0.8326, 0.9992, 0.5547], ["Ga", 0.6691, 0.1691, 0.5554], ["Ga", 0.8334, 0.5001, 0.5557], ["Ga", 0.9985, 0.8323, 0.5546], ["Ga", 0.0007, 0.3333, 0.5555], ["N", 0.0, 0.5, 0.5411], ["N", 0.1667, 0.8333, 0.5411], ["N", 0.0, 0.0, 0.5411], ["N", 0.1667, 0.3333, 0.5411], ["N", 0.3333, 0.6667, 0.5411], ["N", 0.3333, 0.1667, 0.5411], ["N", 0.5, 0.5, 0.5411], ["N", 0.6667, 0.8333, 0.5411], ["N", 0.5, 0.0, 0.5411], ["N", 0.6667, 0.3333, 0.5411], ["N", 0.8333, 0.6667, 0.5411], ["N", 0.8333, 0.1667, 0.5411], ["Ga", 0.0, 0.5, 0.4985], ["Ga", 0.1667, 0.8333, 0.4985], ["Ga", 0.0, 0.0, 0.4985], ["Ga", 0.1667, 0.3333, 0.4985], ["Ga", 0.3333, 0.6667, 0.4985], ["Ga", 0.3333, 0.1667, 0.4985], ["Ga", 0.5, 0.5, 0.4985], ["Ga", 0.6667, 0.8333, 0.4985], ["Ga", 0.5, 0.0, 0.4985], ["Ga", 0.6667, 0.3333, 0.4985], ["Ga", 0.8333, 0.6667, 0.4985], ["Ga", 0.8333, 0.1667, 0.4985], ["N", 0.1667, 0.6667, 0.4845], ["N", 0.3333, 1.0, 0.4845], ["N", 0.1667, 0.1667, 0.4845], ["N", 0.3333, 0.5, 0.4845], ["N", 0.5, 0.8333, 0.4845], ["N", 0.5, 0.3333, 0.4845], ["N", 0.6667, 0.6667, 0.4845], ["N", 0.8333, 1.0, 0.4845], ["N", 0.6667, 0.1667, 0.4845], ["N", 0.8333, 0.5, 0.4845], ["N", 0.0, 0.8333, 0.4845], ["N", 1.0, 0.3333, 0.4845], ["Ga", 0.1667, 0.6667, 0.4418], ["Ga", 0.3333, 1.0, 0.4418], ["Ga", 0.1667, 0.1667, 0.4418], ["Ga", 0.3333, 0.5, 0.4418], ["Ga", 0.5, 0.8333, 0.4418], ["Ga", 0.5, 0.3333, 0.4418], ["Ga", 0.6667, 0.6667, 0.4418], ["Ga", 0.8333, 1.0, 0.4418], ["Ga", 0.6667, 0.1667, 0.4418], ["Ga", 0.8333, 0.5, 0.4418], ["Ga", 0.0, 0.8333, 0.4418], ["Ga", 1.0, 0.3333, 0.4418], ["N", 0.0, 0.5, 0.4279], ["N", 0.1667, 0.8333, 0.4279], ["N", 0.0, 0.0, 0.4279], ["N", 0.1667, 0.3333, 0.4279], ["N", 0.3333, 0.6667, 0.4279], ["N", 0.3333, 0.1667, 0.4279], ["N", 0.5, 0.5, 0.4279], ["N", 0.6667, 0.8333, 0.4279], ["N", 0.5, 0.0, 0.4279], ["N", 0.6667, 0.3333, 0.4279], ["N", 0.8333, 0.6667, 0.4279], ["N", 0.8333, 0.1667, 0.4279], ["Ga", 0.0, 0.5, 0.3852], ["Ga", 0.1667, 0.8333, 0.3852], ["Ga", 0.0, 0.0, 0.3852], ["Ga", 0.1667, 0.3333, 0.3852], ["Ga", 0.3333, 0.6667, 0.3852], ["Ga", 0.3333, 0.1667, 0.3852], ["Ga", 0.5, 0.5, 0.3852], ["Ga", 0.6667, 0.8333, 0.3852], ["Ga", 0.5, 0.0, 0.3852], ["Ga", 0.6667, 0.3333, 0.3852], ["Ga", 0.8333, 0.6667, 0.3852], ["Ga", 0.8333, 0.1667, 0.3852], ["N", 0.1667, 0.6667, 0.3713], ["N", 0.3333, 1.0, 0.3713], ["N", 0.1667, 0.1667, 0.3713], ["N", 0.3333, 0.5, 0.3713], ["N", 0.5, 0.8333, 0.3713], ["N", 0.5, 0.3333, 0.3713], ["N", 0.6667, 0.6667, 0.3713], ["N", 0.8333, 1.0, 0.3713], ["N", 0.6667, 0.1667, 0.3713], ["N", 0.8333, 0.5, 0.3713], ["N", 0.0, 0.8333, 0.3713], ["N", 1.0, 0.3333, 0.3713], ["H", 0.3333, 1.0, 0.349], ["H", 0.1667, 0.1667, 0.349], ["H", 0.3333, 0.5, 0.349], ["H", 0.5, 0.8333, 0.349], ["H", 0.6667, 0.6667, 0.349], ["H", 0.6667, 0.1667, 0.349], ["H", 0.8333, 0.5, 0.349], ["H", 0.0, 0.8333, 0.349], ["H", 1.0, 0.3333, 0.349], ["Ga", 0.002, 0.5015, 0.9985], ["Ga", 0.1666, 0.834, 0.0006], ["Ga", 0.0022, 0.0055, 0.9968], ["Ga", 0.1682, 0.3365, 0.9985], ["Ga", 0.3362, 0.6727, 0.0006], ["Ga", 0.3352, 0.1688, 0.0009], ["Ga", 0.4998, 0.502, 0.0018], ["Ga", 0.665, 0.8344, 0.0001], ["Ga", 0.5025, 0.0021, 0.002], ["Ga", 0.6707, 0.3391, 0.0009], ["Ga", 0.8323, 0.6718, 0.9984], ["Ga", 0.8352, 0.1696, 0.0008], ["N", 0.1666, 0.6683, 0.0137], ["N", 0.3337, 0.0011, 0.0145], ["N", 0.1682, 0.1692, 0.0131], ["N", 0.3337, 0.5035, 0.0138], ["N", 0.5022, 0.8367, 0.0151], ["N", 0.5016, 0.3342, 0.0144], ["N", 0.6669, 0.6699, 0.0144], ["N", 0.8345, 0.0014, 0.013], ["N", 0.6679, 0.1709, 0.0143], ["N", 0.838, 0.5076, 0.0135], ["N", 0.0005, 0.8375, 0.0123], ["N", 0.0025, 0.3357, 0.014], ["Ga", 0.1662, 0.6664, 0.0563], ["Ga", 0.3332, 0.0, 0.0569], ["Ga", 0.1662, 0.1669, 0.0559], ["Ga", 0.3328, 0.5, 0.0564], ["Ga", 0.5005, 0.8334, 0.0571], ["Ga", 0.5003, 0.3331, 0.0569], ["Ga", 0.6672, 0.6674, 0.0566], ["Ga", 0.8339, 0.0001, 0.0559], ["Ga", 0.6671, 0.1675, 0.0568], ["Ga", 0.8349, 0.5019, 0.0561], ["Ga", 0.9996, 0.8341, 0.0557], ["Ga", 0.0009, 0.3341, 0.0562], ["N", 0.0, 0.5, 0.0706], ["N", 0.1667, 0.8333, 0.0706], ["N", 0.0, 0.0, 0.0706], ["N", 0.1667, 0.3333, 0.0706], ["N", 0.3333, 0.6667, 0.0706], ["N", 0.3333, 0.1667, 0.0706], ["N", 0.5, 0.5, 0.0706], ["N", 0.6667, 0.8333, 0.0706], ["N", 0.5, 0.0, 0.0706], ["N", 0.6667, 0.3333, 0.0706], ["N", 0.8333, 0.6667, 0.0706], ["N", 0.8333, 0.1667, 0.0706], ["Ga", 0.0, 0.5, 0.1132], ["Ga", 0.1667, 0.8333, 0.1132], ["Ga", 0.0, 0.0, 0.1132], ["Ga", 0.1667, 0.3333, 0.1132], ["Ga", 0.3333, 0.6667, 0.1132], ["Ga", 0.3333, 0.1667, 0.1132], ["Ga", 0.5, 0.5, 0.1132], ["Ga", 0.6667, 0.8333, 0.1132], ["Ga", 0.5, 0.0, 0.1132], ["Ga", 0.6667, 0.3333, 0.1132], ["Ga", 0.8333, 0.6667, 0.1132], ["Ga", 0.8333, 0.1667, 0.1132], ["N", 0.1667, 0.6667, 0.1272], ["N", 0.3333, 1.0, 0.1272], ["N", 0.1667, 0.1667, 0.1272], ["N", 0.3333, 0.5, 0.1272], ["N", 0.5, 0.8333, 0.1272], ["N", 0.5, 0.3333, 0.1272], ["N", 0.6667, 0.6667, 0.1272], ["N", 0.8333, 1.0, 0.1272], ["N", 0.6667, 0.1667, 0.1272], ["N", 0.8333, 0.5, 0.1272], ["N", 0.0, 0.8333, 0.1272], ["N", 1.0, 0.3333, 0.1272], ["Ga", 0.1667, 0.6667, 0.1699], ["Ga", 0.3333, 1.0, 0.1699], ["Ga", 0.1667, 0.1667, 0.1699], ["Ga", 0.3333, 0.5, 0.1699], ["Ga", 0.5, 0.8333, 0.1699], ["Ga", 0.5, 0.3333, 0.1699], ["Ga", 0.6667, 0.6667, 0.1699], ["Ga", 0.8333, 1.0, 0.1699], ["Ga", 0.6667, 0.1667, 0.1699], ["Ga", 0.8333, 0.5, 0.1699], ["Ga", 0.0, 0.8333, 0.1699], ["Ga", 1.0, 0.3333, 0.1699], ["N", 0.0, 0.5, 0.1838], ["N", 0.1667, 0.8333, 0.1838], ["N", 0.0, 0.0, 0.1838], ["N", 0.1667, 0.3333, 0.1838], ["N", 0.3333, 0.6667, 0.1838], ["N", 0.3333, 0.1667, 0.1838], ["N", 0.5, 0.5, 0.1838], ["N", 0.6667, 0.8333, 0.1838], ["N", 0.5, 0.0, 0.1838], ["N", 0.6667, 0.3333, 0.1838], ["N", 0.8333, 0.6667, 0.1838], ["N", 0.8333, 0.1667, 0.1838], ["Ga", 0.0, 0.5, 0.2265], ["Ga", 0.1667, 0.8333, 0.2265], ["Ga", 0.0, 0.0, 0.2265], ["Ga", 0.1667, 0.3333, 0.2265], ["Ga", 0.3333, 0.6667, 0.2265], ["Ga", 0.3333, 0.1667, 0.2265], ["Ga", 0.5, 0.5, 0.2265], ["Ga", 0.6667, 0.8333, 0.2265], ["Ga", 0.5, 0.0, 0.2265], ["Ga", 0.6667, 0.3333, 0.2265], ["Ga", 0.8333, 0.6667, 0.2265], ["Ga", 0.8333, 0.1667, 0.2265], ["N", 0.1667, 0.6667, 0.2405], ["N", 0.3333, 1.0, 0.2405], ["N", 0.1667, 0.1667, 0.2405], ["N", 0.3333, 0.5, 0.2405], ["N", 0.5, 0.8333, 0.2405], ["N", 0.5, 0.3333, 0.2405], ["N", 0.6667, 0.6667, 0.2405], ["N", 0.8333, 1.0, 0.2405], ["N", 0.6667, 0.1667, 0.2405], ["N", 0.8333, 0.5, 0.2405], ["N", 0.0, 0.8333, 0.2405], ["N", 1.0, 0.3333, 0.2405], ["H", 0.3333, 1.0, 0.2627], ["H", 0.1667, 0.1667, 0.2627], ["H", 0.3333, 0.5, 0.2627], ["H", 0.5, 0.8333, 0.2627], ["H", 0.6667, 0.6667, 0.2627], ["H", 0.6667, 0.1667, 0.2627], ["H", 0.8333, 0.5, 0.2627], ["H", 0.0, 0.8333, 0.2627], ["H", 1.0, 0.3333, 0.2627], ["O", 0.1825, 0.3427, 0.9587], ["Tb", 0.6066, 0.0232, 0.8709], ["O", 0.8607, 0.1444, 0.6511], ["O", 0.8994, 0.887, 0.831], ["Tb", 0.3168, 0.2945, 0.6798], ["O", 0.6621, 0.9211, 0.9068], ["O", 0.514, 0.4852, 0.9622], ["O", 0.1522, 0.7682, 0.7021], ["O", 0.5051, 0.1199, 0.8114], ["O", 0.4521, 0.2535, 0.7627], ["O", 0.6957, 0.2206, 0.9107], ["Tb", 0.0127, 0.3015, 0.6809], ["O", 0.5688, 0.4879, 0.7855], ["O", 0.8035, 0.6812, 0.9584], ["O", 0.2915, 0.1209, 0.6529], ["Tb", 0.0825, 0.1318, 0.7423], ["O", 0.9687, 0.9646, 0.6482], ["O", 0.8314, 0.3568, 0.7758], ["O", 0.7198, 0.7987, 0.7838], ["Nb", 0.3086, 0.016, 0.8675], ["O", 0.6017, 0.5895, 0.7234], ["O", 0.8054, 0.2273, 0.8616], ["O", 0.0136, 0.2989, 0.7306], ["Nb", 0.504, 0.8281, 0.9327], ["O", 0.9179, 0.6559, 0.7804], ["O", 0.416, 0.9729, 0.7594], ["Nb", 0.47, 0.1649, 0.7294], ["Nb", 0.984, 0.5262, 0.7842], ["O", 0.1004, 0.4105, 0.7869], ["O", 0.127, 0.7955, 0.6482], ["Tb", 0.2077, 0.4941, 0.7415], ["O", 0.4125, 0.9215, 0.9102], ["Nb", 0.4813, 0.5224, 0.8837], ["Tb", 0.6877, 0.3695, 0.8754], ["O", 0.6241, 0.1546, 0.7216], ["Nb", 0.8376, 0.3253, 0.9362], ["O", 0.4169, 0.6699, 0.9101], ["O", 0.8635, 0.8422, 0.6984], ["O", 0.3072, 0.3989, 0.9009], ["Tb", 0.4271, 0.2777, 0.8117], ["O", 0.4537, 0.6349, 0.8562], ["Tb", 0.8189, 0.7223, 0.7413], ["O", 0.8229, 0.1881, 0.9612], ["Tb", 0.2006, 0.518, 0.9304], ["O", 0.089, 0.1382, 0.6936], ["O", 0.2608, 0.0472, 0.907], ["Tb", 0.0032, 0.7699, 0.8242], ["O", 0.3867, 0.753, 0.8058], ["O", 0.6999, 0.3725, 0.9606], ["O", 0.3277, 0.7145, 0.6503], ["Nb", 0.8172, 0.96, 0.8079], ["O", 0.0144, 0.4972, 0.6521], ["O", 0.1883, 0.3472, 0.6515], ["O", 0.5412, 0.4397, 0.854], ["Tb", 0.2517, 0.6598, 0.8516], ["Nb", 0.6898, 0.4954, 0.677], ["Nb", 0.1425, 0.3055, 0.8118], ["O", 0.0611, 0.5909, 0.8214], ["O", 0.9847, 0.3465, 0.9091], ["Nb", 0.8274, 0.962, 0.6755], ["O", 0.4901, 0.9898, 0.9613], ["O", 0.0027, 0.0194, 0.9567], ["O", 0.5146, 0.3303, 0.7072], ["Tb", 0.1765, 0.1867, 0.9283], ["O", 0.031, 0.9115, 0.7449], ["O", 0.5102, 0.4733, 0.6561], ["Nb", 0.3359, 0.9935, 0.9409], ["O", 0.8132, 0.0636, 0.7066], ["Tb", 0.1866, 0.8498, 0.7475], ["O", 0.6871, 0.3511, 0.6549], ["Nb", 0.4796, 0.4522, 0.7479], ["O", 0.1269, 0.405, 0.8534], ["O", 0.8347, 0.5036, 0.9134], ["O", 0.2124, 0.8829, 0.7991], ["O", 0.8962, 0.0828, 0.7745], ["Nb", 0.9863, 0.668, 0.8921], ["O", 0.8072, 0.5505, 0.7088], ["O", 0.3885, 0.9027, 0.8492], ["O", 0.6468, 0.8338, 0.9597], ["Nb", 0.9783, 0.2474, 0.8716], ["O", 0.5005, 0.1537, 0.8697], ["Nb", 0.6572, 0.5068, 0.9386], ["O", 0.2926, 0.3439, 0.7296], ["O", 0.1369, 0.8203, 0.8634], ["O", 0.8713, 0.5981, 0.8591], ["O", 0.1202, 0.6243, 0.7553], ["O", 0.136, 0.6274, 0.8957], ["Tb", 0.8287, 0.8737, 0.9272], ["O", 0.5479, 0.3826, 0.9089], ["O", 0.2881, 0.0493, 0.715], ["O", 0.6493, 0.6414, 0.908], ["Tb", 0.1072, 0.938, 0.6805], ["O", 0.6685, 0.852, 0.6528], ["O", 0.9796, 0.1585, 0.8324], ["Tb", 0.8038, 0.1813, 0.7469], ["O", 0.409, 0.5667, 0.763], ["O", 0.1937, 0.2015, 0.7879], ["Nb", 0.4008, 0.9337, 0.8008], ["O", 0.67, 0.955, 0.828], ["O", 0.1893, 0.8504, 0.9594], ["Nb", 0.1647, 0.6592, 0.6715], ["O", 0.9724, 0.8075, 0.9091], ["O", 0.3368, 0.1497, 0.9599], ["O", 0.1814, 0.5302, 0.6962], ["O", 0.008, 0.4885, 0.9586], ["O", 0.26, 0.1108, 0.8431], ["O", 0.9981, 0.1172, 0.8952], ["Tb", 0.5118, 0.6418, 0.8067], ["O", 0.803, 0.6381, 0.6517], ["O", 0.3475, 0.6937, 0.9609], ["O", 0.3306, 0.4186, 0.8205]]}, "definitions": "The barrier for holes is the channel's valence edge less the insulator's, and that for electrons is the insulator's conduction edge less the channel's. By our own rule, the glass's valence edge passes over one filled level for every 20 anions, which in oxides usually puts it 0.2 to 0.7 eV under the highest, and with nitrogen can put it further. Its conduction edge passes over up to as many empty levels that are spread over fewer than ten atoms.", "run_times": ["r²SCAN and HSE06 on the channel's crystal in our DFT code (4 atoms): 11 s on 16 vCPUs (Intel Xeon).", "melt, quench and vibrations of the glass with PET-MAD, 6 runs (96 atoms): 1,509 to 1,720 s each on 4 vCPUs (AMD EPYC).", "r²SCAN relaxation of the glass in our DFT code, 6 runs (96 atoms): 305 to 923 s each on 16 vCPUs (Intel Xeon).", "levels of the glass in our DFT code, once with HSE06 and twice with dielectric-dependent PBE0, 6 runs (96 atoms): 294 to 570 s each on 16 vCPUs (Intel Xeon).", "melt and quench of the insulator on the channel with PET-MAD, 10 runs (279 atoms): 774 to 1,708 s each on 16 vCPUs (AMD EPYC).", "r²SCAN relaxation of the stack in our DFT code, 10 runs (369 atoms): 522 to 1,020 s each on 16 vCPUs (Intel Xeon)."]}